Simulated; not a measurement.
{"formula": "Y6TeO12", "space_group": "R-3", "property": "point defect", "of": {"defect": "Mg on Y's site"}, "method": {"name": "HSE06 supercell at one k-point, with the atoms held where r²SCAN left them after a search in PBEsol, and corrected for its size", "program": "VASP 6.6.1, with our DFT code for the band gap and the permittivities, and pydefect 0.10.1 for the correction", "known_error": "Only two deep acceptors' levels were checked, which were 0.06 and 0.13 eV deeper than measured; it binds localised holes less deeply than our study in r²SCAN, by up to 2 eV in the widest gaps."}, "notes": ["Charges from +1 to −1 were calculated, in a supercell of 76 atoms whose images lie 9.8 Å apart. There, at one mean-value k-point, away from Γ, VASP relaxed nine defect structures with PBEsol, and then, with r²SCAN, the best at each charge that the defect held. A relaxation stops, often at its first step in the second functional, once it is predicted to gain under 4 meV more in the first or 8 meV in the second, and that gain is counted. One that runs out of steps may have up to 50 meV left. The size correction (after Kumagai and Oba) uses a static permittivity of 13.5 to 14.3 by axis.", "VASP then ran HSE06 on four of the defect's structures and on the perfect cell, with the atoms held. Those are the states that were stable in r²SCAN or might become so, and the hybrid hasn't tested any other charge. The valence-band top is the perfect cell's highest level, moved by r²SCAN's step from its k-point to the true top, and the gap of 4.7 eV is HSE06's by our DFT code. These values leave out spin–orbit coupling, which hardly changes the ground state's gap.", "This Mg has no valence electron left to give once the defect's charge is −1, so at +1 the further holes are on the host's atoms. Only the nearest neighbours are listed, so longer bonds may be left out.", "The remaining notes are on the crystal's structure and ground state.", "The gap in r²SCAN is typically 20 to 30% too narrow, by our tests."], "caution": "Some of these results are doubtful; see the notes after them.", "structure": {"cell": {"a": 9.784, "c": 9.333}, "sites": [["Y", "18f", 0.0415, 0.2532, 0.6441], ["Te", "3a", 0, 0, 0], ["O", "18f", 0.0318, 0.2241, 0.4011], ["O", "18f", 0.0408, 0.185, 0.8888]], "relaxed_in": "r²SCAN", "starting_structure": "a calculated one from the Materials Project"}, "values": {"host_band_gap_eV": 4.75, "stable_charges": [1, -1], "transition_levels": [{"charges": "+1/-1", "above_valence_band_eV": 1.26, "below_conduction_band_eV": 3.49}]}, "ground_state": {"method": "r²SCAN", "program": "our DFT code", "energy_above_hull_meV_per_atom": 0, "magnetic_order": "none"}, "notes_on_the_results": {"notes": ["As the Fermi level rises through the gap, the defect's charge goes from +1 to −1. (+1/−1) lies 1.26 eV above the valence-band top and 3.49 eV below the conduction-band bottom. It takes more than one electron at once (negative U), and there the charge 0 lies 0.24 eV higher.", "Counting from the valence-band top, the study from r²SCAN's energies, in the same gap, has (+1/0) unsettled at 0.98 eV; (0/−1) at 1.41 eV. That study's energy at a charge of 0 isn't plain r²SCAN's, whose self-interaction tends to spread a carrier. The trapped hole's energy is taken from its orbital, as calculated in the same structure without that carrier.", "At a charge of −1, it has 5 O at 2.05 to 2.41 Å, where Y had 7 O at 2.19 to 2.66 Å (of which 2 O are now 2.74 to 3.13 Å away), and lies 0.3 Å off the site. At a charge of +1, it has 5 O at 1.94 to 2.40 Å, where Y had 7 O at 2.19 to 2.66 Å (of which 2 O are now 2.94 to 3.05 Å away), and lies 0.5 Å off the site, and one O atom has moved 0.9 Å towards the defect's site, and two O have formed a bond of 1.53 Å.", "At a charge of +1, HSE06 leaves a force of 1.0 eV/Å, net of any in the perfect cell, on an atom, so that state might gain up to some tenths of an eV by relaxing. With self-interaction taken out, the study in r²SCAN traps a hole 1.41 eV from the valence-band top, at a charge of 0. Methods can differ by half an eV or more on such a carrier, even on one structure.", "HSE06 often makes so wide a gap too narrow, by a few tenths of an eV or, in the widest, by over 2 eV, so levels may lie further from one edge or both than is given, and one just inside the true gap may be missed."]}, "run_times": {"this_property": ["Our DFT code, r²SCAN single point (19 atoms, 54 k-points): 10 s on 4 vCPUs (AMD EPYC).", "Our DFT code, HSE06 single point with band energies (19 atoms, 3×3×3 k-mesh, bands at 1 k-point): 40 s on 16 vCPUs (AMD EPYC).", "Our DFT code, r²SCAN single point with band energies (19 atoms, 100 k-points, bands at 4 k-points): 16 s on 4 vCPUs (AMD EPYC).", "Our DFT code, r²SCAN DFPT Γ-point phonons, permittivity and Born charges with their ground state (19 atoms, 54 k-points, further k-points of its own for the field's response): 41 s on 16 vCPUs (AMD EPYC).", "pydefect, finite-size charge corrections, 20 runs: 2 to 5 s each on 4 vCPUs (AMD EPYC), summing to 57 s.", "Its runs, timed or not, include those on the perfect crystal, and the semilocal search for the defect's structures."]}}